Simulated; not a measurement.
{"material": "amorphous SiO₂/largely crystalline HfO₂ with an oxide layer of 75% Y and 25% Sr", "family": "dipole layers between amorphous silica and largely crystalline hafnia", "design": {"dopant": "Sr", "codopant": "Y", "share": 75}, "added_cations_1e14_per_cm2": {"Sr": 1.81, "Y": 5.44}, "method": "Learned potentials made this structure. NEP89 quenched the two films, and PET-MAD relaxed them, and then, with every mass set to 25 u, melted the middle of the stack at 5000 K, held it at 3200 K for 4.5 ps, cooled it to 1400 K in 9 ps and then to 100 K, and relaxed it. r²SCAN at 500 eV (PAW, Γ point, dipole correction) then relaxed it for up to 12 steps, towards 0.12 eV/Å. Atoms tagged 0 stayed where the potentials put them, and those tagged 2 moved as one body. The undoped stacks' and crystalline oxides' values were calculated beforehand in the DFT code, with the same PAW files. A threshold shift is the vacuum step of a blank, which is the same stack with a layer of HfO₂, less this stack's.", "check_against_measurements": "This method missed its check: for six elements, differences between mean shifts were 0.32 V off, where 0.25 was allowed and predicting no change gives 0.44. That supports a large change's direction, and not its size. The other quantities are unchecked. Measured with Sr alone, in other stacks: the most negative of five caps of unknown dose (Kirsch et al., Applied Physics Letters, 2008), whose shifts were 0.25 to 0.6 V in size (Sivasubramani et al., VLSI Symposium 2007). Measured with Y alone, in other stacks: −0.14 V for 0.1 nm of its oxide, and −0.22 V for 0.7 nm (Zheng et al., IEEE Transactions on Electron Devices, 2022).", "limits": "There is no silicon channel, gate metal or fixed charge, and the layer was put at the interface by hand. The potentials have no explicit long-range electrostatics. PET-MAD's energies favour large dipoles more than r²SCAN's do, so it probably exaggerates differences between layers. The slab's free faces can set its gap. The melt's height is fixed by an assumed volume for each oxide, which the added thickness mostly repeats.", "note": "This is one small glass. Its step scatters from glass to glass by 0.6 to 1.2 V, depending on the layer, so only the mean of many is a prediction. A state's shares are as the DFT code divides it among the atoms, and another division would give other shares.", "zero_of_the_shifts": "The blank only adds HfO₂ to HfO₂, which should shift nothing, yet its vacuum step lies 0.26 ± 0.05 V from that of the stack with no layer, for an unknown cause. So the zero of these shifts is unsure by about that much, and those from the blank were mostly more negative than the measured ones.", "threshold_shift_of_all_cells_V": {"mean": -0.587, "standard_error": 0.08, "cells": 128, "mean_from_the_stack_with_no_layer": -0.322}, "r2SCAN": {"vacuum_step_hafnia_less_silica_eV": -2.035, "slab_gap_eV": 3.925, "highest_filled_state_shares": {"O": 0.95, "Si": 0.03, "Hf": 0.0, "Y": 0.02, "Sr": 0.0}, "lowest_empty_state_shares": {"O": 0.44, "Si": 0.0, "Hf": 0.56, "Y": 0.0, "Sr": 0.0}, "threshold_shift_V": 1.019, "largest_force_left_eV_per_angstrom": 0.064, "dopants": {"Sr": {"effective_coordination_number": 5.39, "oxygen_bond_angstrom": 2.583, "share_of_its_oxygens_on_Si": 0.36, "share_of_its_oxygens_on_Hf": 0.64}, "Y": {"effective_coordination_number": 5.55, "oxygen_bond_angstrom": 2.256, "share_of_its_oxygens_on_Si": 0.28, "share_of_its_oxygens_on_Hf": 0.69}}, "Si_O_Si_bridges": 45, "oxygens_on_one_Si": 7, "O_O_bonds": 0}, "structure_from_the_learned_potentials": {"cell_angstrom": [10.5, 10.5, 29.0], "elements": "O Si O O O Si Si Si Si O O Si O O O O Si O O O O O O Si O Si O O O O O Si O O O O Si O O Si O O Si O Si Si O O O Si Si Si Si O Si Si O Si O O O Si Si O O O O O O O O O O Hf O O O Hf Hf Hf O O O Hf O O O O Hf Hf Hf Hf O Hf Hf O O O O O Hf Hf O O O Hf Hf Hf O O O O O O O Hf O O O O O O O Hf O O Hf Hf Hf O O Hf O O O O Hf O O O O O O Hf Y O O O Sr O Y O O O Sr O Y Y Y Y O O O", "tags": "1001110111111100000110001101011101111010101110000101000111010000011100012222111221212111111121221122212122212222111211122112121221112211221122121111111111111111111", "positions_angstrom": [[5.153, 9.857, 11.775], [4.524, 10.298, 5.68], [1.972, 4.996, 6.226], [3.468, 0.078, 9.717], [1.234, 4.233, 9.935], [4.012, 3.173, 12.33], [3.104, 3.962, 6.796], [9.022, 5.047, 13.021], [5.606, 8.516, 10.989], [0.949, 8.276, 10.352], [1.108, 3.142, 12.349], [1.303, 8.39, 11.967], [3.566, 1.474, 11.977], [5.63, 1.415, 10.346], [4.598, 0.019, 7.318], [3.506, 0.895, 5.017], [0.924, 6.164, 6.691], [7.426, 4.479, 6.073], [9.435, 8.549, 8.39], [9.567, 4.493, 11.592], [7.209, 8.27, 11.145], [1.912, 10.171, 6.622], [0.801, 6.593, 8.261], [9.848, 1.529, 6.024], [9.39, 6.837, 10.246], [7.98, 6.837, 11.01], [3.828, 8.836, 5.456], [7.842, 1.392, 11.832], [4.62, 3.964, 6.129], [3.352, 2.852, 13.83], [3.135, 6.039, 10.312], [10.443, 7.576, 9.277], [3.237, 8.404, 7.975], [5.66, 2.998, 12.424], [9.02, 2.911, 16.523], [3.742, 4.987, 12.721], [4.393, 0.557, 10.966], [7.57, 10.186, 7.273], [7.356, 3.367, 10.378], [2.565, 8.672, 6.5], [10.112, 0.317, 11.966], [9.697, 3.078, 6.431], [6.593, 2.312, 11.286], [4.835, 7.304, 11.749], [3.534, 6.354, 11.837], [2.15, 1.126, 5.9], [9.974, 0.565, 7.338], [9.91, 5.659, 6.308], [6.497, 2.114, 6.66], [2.83, 4.543, 9.793], [7.138, 0.727, 6.09], [9.195, 1.055, 10.902], [8.919, 4.444, 6.779], [8.658, 4.427, 8.398], [4.135, 9.626, 8.603], [7.301, 4.521, 9.286], [5.299, 8.796, 9.413], [0.258, 3.561, 11.038], [6.092, 4.233, 8.276], [2.19, 7.032, 12.504], [2.488, 2.455, 6.796], [8.942, 10.105, 8.156], [6.124, 3.7, 6.732], [1.508, 7.546, 6.017], [8.492, 1.073, 5.245], [7.034, 5.901, 10.078], [8.682, 0.209, 9.628], [8.156, 6.348, 12.544], [3.309, 4.565, 8.262], [6.03, 0.002, 5.144], [0.724, 1.404, 5.167], [3.664, 3.522, 10.719], [3.645, 2.807, 22.165], [5.396, 3.924, 22.446], [0.149, 5.334, 21.964], [5.389, 5.294, 23.915], [10.193, 5.518, 17.284], [0.242, 2.114, 20.113], [8.725, 6.906, 17.284], [7.148, 1.341, 23.556], [7.146, 0.084, 21.974], [9.075, 3.53, 20.334], [1.894, 0.044, 23.928], [5.176, 9.822, 18.672], [7.143, 8.058, 22.157], [4.976, 0.813, 19.91], [0.278, 3.074, 18.344], [8.908, 6.171, 19.458], [8.947, 4.146, 18.352], [0.186, 7.306, 20.052], [7.319, 3.197, 15.453], [1.926, 9.784, 18.531], [3.634, 5.334, 21.965], [3.582, 2.314, 19.937], [8.899, 3.922, 22.449], [8.892, 5.297, 23.916], [1.793, 6.202, 19.606], [9.153, 0.967, 19.744], [8.901, 0.045, 23.926], [5.396, 0.045, 23.929], [5.393, 9.175, 22.456], [3.769, 6.776, 19.719], [3.642, 0.083, 21.972], [5.752, 6.007, 19.602], [0.148, 2.807, 22.167], [3.639, 6.586, 23.55], [1.896, 3.925, 22.453], [0.256, 1.939, 16.402], [0.147, 0.085, 21.968], [0.142, 8.059, 22.16], [5.399, 2.487, 23.976], [1.888, 7.738, 23.98], [7.508, 5.342, 17.212], [7.157, 3.173, 18.431], [1.744, 3.17, 15.996], [3.647, 1.338, 23.556], [1.971, 6.019, 15.653], [1.584, 8.861, 20.33], [3.594, 0.102, 17.589], [1.898, 2.487, 23.983], [5.394, 7.735, 23.978], [7.35, 8.077, 18.273], [5.569, 3.812, 16.215], [7.141, 6.588, 23.545], [8.068, 4.054, 13.837], [7.138, 5.333, 21.96], [5.5, 4.396, 18.174], [8.894, 9.175, 22.452], [0.148, 1.336, 23.556], [1.931, 0.962, 19.646], [0.202, 0.948, 14.711], [7.211, 7.257, 20.118], [7.15, 2.808, 22.162], [8.889, 7.737, 23.977], [5.521, 8.572, 20.313], [3.819, 3.097, 18.152], [1.892, 9.175, 22.453], [3.641, 8.058, 22.166], [0.034, 8.19, 18.263], [6.926, 1.406, 15.022], [1.892, 5.295, 23.927], [8.897, 2.488, 23.983], [3.534, 8.38, 18.615], [0.142, 6.589, 23.55], [1.488, 1.001, 12.894], [6.891, 0.209, 18.257], [8.888, 8.652, 20.397], [9.081, 8.102, 15.761], [4.176, 1.921, 15.937], [10.036, 2.306, 10.313], [0.399, 7.296, 14.843], [0.394, 0.241, 17.506], [10.308, 5.426, 13.94], [0.068, 8.361, 13.018], [8.6, 10.274, 13.862], [2.256, 9.632, 12.237], [1.864, 4.885, 17.549], [8.9, 9.855, 18.399], [7.056, 1.741, 20.02], [1.924, 4.492, 14.123], [1.918, 3.435, 20.432], [3.862, 5.695, 18.079], [5.278, 3.477, 20.307]]}, "structure_after_r2SCAN": {"cell_angstrom": [10.5, 10.5, 29.0], "elements": "O Si O O O Si Si Si Si O O Si O O O O Si O O O O O O Si O Si O O O O O Si O O O O Si O O Si O O Si O Si Si O O O Si Si Si Si O Si Si O Si O O O Si Si O O O O O O O O O O Hf O O O Hf Hf Hf O O O Hf O O O O Hf Hf Hf Hf O Hf Hf O O O O O Hf Hf O O O Hf Hf Hf O O O O O O O Hf O O O O O O O Hf O O Hf Hf Hf O O Hf O O O O Hf O O O O O O Hf Y O O O Sr O Y O O O Sr O Y Y Y Y O O O", "tags": "1001110111111100000110001101011101111010101110000101000111010000011100012222111221212111111121221122212122212222111211122112121221112211221122121111111111111111111", "positions_angstrom": [[5.171, 9.872, 11.764], [4.524, 10.298, 5.68], [1.972, 4.996, 6.226], [3.477, 0.088, 9.711], [1.24, 4.263, 9.924], [4.047, 3.193, 12.294], [3.104, 3.962, 6.796], [9.072, 5.078, 13.02], [5.632, 8.532, 10.981], [0.97, 8.298, 10.332], [1.14, 3.175, 12.327], [1.329, 8.424, 11.938], [3.601, 1.498, 11.942], [5.662, 1.423, 10.322], [4.598, 0.019, 7.318], [3.506, 0.895, 5.017], [0.924, 6.164, 6.691], [7.426, 4.479, 6.073], [9.435, 8.549, 8.39], [9.595, 4.52, 11.59], [7.229, 8.28, 11.137], [1.912, 10.171, 6.622], [0.801, 6.593, 8.261], [9.848, 1.529, 6.024], [9.415, 6.851, 10.26], [7.998, 6.847, 11.008], [3.828, 8.836, 5.456], [7.866, 1.403, 11.825], [4.62, 3.964, 6.129], [3.389, 2.874, 13.79], [3.145, 6.061, 10.302], [10.452, 7.585, 9.272], [3.237, 8.404, 7.975], [5.691, 3.015, 12.399], [9.239, 3.045, 16.5], [3.781, 5.011, 12.69], [4.424, 0.57, 10.942], [7.57, 10.186, 7.273], [7.382, 3.381, 10.373], [2.565, 8.672, 6.5], [10.152, 0.361, 11.972], [9.697, 3.078, 6.431], [6.622, 2.318, 11.27], [4.861, 7.322, 11.744], [3.558, 6.381, 11.82], [2.15, 1.126, 5.9], [9.974, 0.565, 7.338], [9.91, 5.659, 6.308], [6.497, 2.114, 6.66], [2.833, 4.566, 9.784], [7.138, 0.727, 6.09], [9.218, 1.069, 10.897], [8.919, 4.444, 6.779], [8.658, 4.427, 8.398], [4.135, 9.626, 8.603], [7.304, 4.53, 9.28], [5.305, 8.801, 9.41], [0.271, 3.58, 11.022], [6.092, 4.233, 8.276], [2.215, 7.063, 12.492], [2.488, 2.455, 6.796], [8.942, 10.105, 8.156], [6.124, 3.7, 6.732], [1.508, 7.546, 6.017], [8.492, 1.073, 5.245], [7.052, 5.914, 10.071], [8.705, 0.207, 9.636], [8.173, 6.358, 12.546], [3.309, 4.565, 8.262], [6.03, 0.002, 5.144], [0.724, 1.404, 5.167], [3.676, 3.545, 10.699], [3.878, 3.0, 22.123], [5.628, 4.117, 22.404], [0.381, 5.527, 21.922], [5.621, 5.488, 23.873], [10.38, 5.656, 17.259], [0.473, 2.277, 20.093], [8.919, 7.053, 17.265], [7.381, 1.534, 23.514], [7.379, 0.277, 21.932], [9.281, 3.682, 20.299], [2.127, 0.238, 23.886], [5.431, 9.975, 18.627], [7.376, 8.251, 22.115], [5.215, 0.975, 19.851], [0.491, 3.208, 18.32], [9.115, 6.322, 19.45], [9.16, 4.285, 18.311], [0.403, 7.457, 20.02], [7.47, 3.277, 15.523], [2.183, 9.955, 18.509], [3.866, 5.528, 21.923], [3.81, 2.466, 19.918], [9.132, 4.116, 22.407], [9.125, 5.49, 23.874], [1.998, 6.352, 19.564], [9.39, 1.129, 19.708], [9.134, 0.238, 23.884], [5.629, 0.239, 23.887], [5.626, 9.369, 22.414], [3.967, 6.921, 19.677], [3.875, 0.276, 21.93], [5.951, 6.186, 19.574], [0.381, 3.001, 22.125], [3.872, 6.779, 23.508], [2.129, 4.118, 22.411], [0.446, 2.044, 16.387], [0.38, 0.278, 21.926], [0.374, 8.252, 22.118], [5.632, 2.681, 23.934], [2.121, 7.931, 23.938], [7.698, 5.486, 17.205], [7.364, 3.292, 18.333], [1.914, 3.268, 15.974], [3.88, 1.531, 23.514], [2.115, 6.082, 15.594], [1.824, 9.007, 20.294], [3.83, 0.238, 17.545], [2.131, 2.68, 23.941], [5.626, 7.928, 23.936], [7.565, 8.229, 18.256], [5.72, 3.957, 16.202], [7.373, 6.781, 23.503], [8.157, 4.064, 13.852], [7.371, 5.527, 21.918], [5.694, 4.545, 18.152], [9.126, 9.369, 22.41], [0.38, 1.53, 23.514], [2.168, 1.124, 19.631], [0.307, 1.04, 14.715], [7.424, 7.416, 20.096], [7.382, 3.002, 22.12], [9.122, 7.931, 23.935], [5.772, 8.774, 20.294], [4.011, 3.231, 18.132], [2.124, 9.369, 22.411], [3.874, 8.252, 22.124], [0.234, 8.306, 18.228], [7.02, 1.496, 15.107], [2.125, 5.489, 23.885], [9.13, 2.681, 23.941], [3.783, 8.529, 18.59], [0.374, 6.783, 23.508], [1.543, 1.047, 12.872], [7.15, 0.358, 18.235], [9.12, 8.81, 20.37], [9.258, 8.232, 15.732], [4.355, 2.032, 15.869], [10.046, 2.327, 10.302], [0.534, 7.346, 14.794], [0.641, 0.357, 17.491], [10.366, 5.485, 13.924], [0.096, 8.397, 12.99], [8.703, 10.31, 13.897], [2.29, 9.657, 12.226], [2.067, 4.992, 17.51], [9.148, 9.998, 18.385], [7.288, 1.907, 19.971], [1.988, 4.53, 14.083], [2.145, 3.6, 20.4], [4.055, 5.831, 18.046], [5.515, 3.644, 20.263]]}, "run_times": ["melt and quench of 2 cells with the learned potential PET-MAD, 64 runs (163 atoms): 2,223 to 6,086 s each on 4 vCPUs (AMD EPYC, Intel Xeon).", "r²SCAN relaxation, 128 runs (163 atoms): 107 to 1,267 s each on 16 vCPUs (AMD EPYC, Intel Xeon).", "HSE06 single point, 4 runs (163 atoms): 440 to 743 s each on 16 vCPUs (AMD EPYC)."]}